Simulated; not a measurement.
{"film": "amorphous In–Ga oxide (In:Ga = 1:1)", "defect": "an oxygen vacancy", "method": "Plane-wave PAW DFT in VASP 6.6.1, with the potentials In_d, Ga_d_GW, Zn, O and H, at 450 eV, in a periodic amorphous cell of about 72 metal atoms, made self-consistent at the one k-point (¼, ¼, ¼). Each run begins with a rough one in PBEsol, which in a charged cell gives a BRMIX warning, as it starts from neutral atoms. Every run is a single point at a structure that r²SCAN relaxed in our DFT code, in a cell that a learned potential had quenched. A defect's structure is a minimum from a search about one site. It needn't be the lowest there, nor its charge the stable one. The cell has one defect for about 100 O, and a uniform background cancels any charge. Its O are matched to the perfect film's by the least movement, which also names any vacant site, and a distance from the defect is from the nearest of that site and its H. The O K edge is the absorption of X-rays by one O's 1s electron, in the dipole approximation, as the mean of three polarisations. The cell is made self-consistent, without spin, with a whole 1s electron or half of one taken from that O and from the cell, in the meta-GGA r²SCAN or LAK. With that density held, the empty levels are found at four special k-points. A line's energy is its level, plus the cost in total energy of the whole hole in the same functional, plus one constant for each method, which puts crystalline ZnO's highest peak at 537.6 eV, the median of seven published spectra, which span 1.1 eV. Lines are Gaussians, 1 eV wide at half height, and there are no vibrations or excitations of a second electron. Everything is for 528 to 548 eV. The edge is where the cross-section first reaches 0.25 Mb, the mean energy is weighted by it, and a peak is a maximum that stands out by 3% of the highest. An initial-state shift is the depth of r²SCAN's 1s level with no hole, less the mean in the perfect cell. For that, the levels of the half of the atoms that lie furthest from the defect are aligned with the perfect cell's. The O is the hydroxyl's, or at a vacancy the one within 4 Å whose level the vacancy changes most, up or down. It's compared with the O at the same site of the perfect film. A film's spectrum would be the mean over all its O. The initial-state shifts aren't corrected for the charged defect's periodic images or background. In, Ga and Zn count as bonded to O within 2.65, 2.35 and 2.5 Å, and to H within 2.45, 2.2 and 2.25, and H to O within 1.3.", "film's_making": "The film is modelled by 8 cubic, periodic and stoichiometric cells of 180 atoms, with no surface and no hydrogen of their own. A learned potential cooled each from a melt, at 10 K/ps from 1,900 to 700 K, at no pressure. r²SCAN relaxed the cells to zero pressure, though a cube keeps a shear stress of about 1 GPa, and aged them: it put a vacancy (neutral, and +2) or a proton at each O, or a hydride beside each metal atom, relaxed, undid that and relaxed again, and kept any form that was over 0.04 eV lower with no O–O or metal–metal bond. A wider search can still find lower ones. A sputtered or ALD film isn't made so, and its structure may differ.", "known_errors": "At three sites in r²SCAN with a whole hole, a 3×3×3 mesh in place of the four k-points changed the cross-section by 1% on average, and moved the edge and peaks by at most 0.1 eV, though a faint peak can come or go. No larger cell was tried, and no second code has repeated a spectrum.", "lab_check": "Six measured peaks of crystalline β-Ga₂O₃, In₂O₃ and Mg(OH)₂ were compared with our nearest ones. On the scale that we had fixed beforehand, from the highest peaks of ZnO and MgO, r²SCAN's with a whole hole were 1.0 eV off on average, or 30% of the peaks' spacing, which misses our bar of 15%. That matched different peaks of MgO, so after seeing the spectra we set the scale here on ZnO alone. On it the miss is 0.5 eV (15%) with a whole hole in either functional, which is no fresh test. Half a hole does as well on the oxides, but gives no separate first peak in the hydroxide. The heights weren't checked, and we found no measured spectrum of a film like these or of a defect.", "series": "O K edges: oxygen vacancies in amorphous In–Ga oxide (In:Ga = 1:1)", "cell": {"name": "cell 1, site 78", "atoms_with_no_defect": "In36 Ga36 O108", "side_Å": 13.14, "film's_density_g/cm³": 6.02}, "charge": "+2", "metals_about_the_vacant_site_in_the_perfect_film": "InGa2", "atoms_within_4_Å_of_the_defect_or_described_below,_by_their_numbers_in_this_cell,_xyz_in_Å": "the vacant site: 0.00 0.00 0.00; O 163: -0.79 1.28 -0.46; In 33: 1.40 -1.51 -0.11; O 128: 1.63 0.06 1.26; Ga 49: -0.04 0.64 2.10; Ga 69: 0.61 1.54 -1.58; O 113: 1.67 0.00 -1.86; Ga 57: -2.49 0.58 -0.87; O 104: -0.25 -2.67 -0.44; O 145: -0.20 -1.24 2.55; O 178: -1.90 0.94 2.05; O 83: 0.20 2.54 1.67; O 80: -2.95 -0.74 0.30; Ga 62: -1.32 2.82 0.65; O 106: 1.98 2.44 -0.74; O 84: -2.22 -0.11 -2.50; In 5: -2.46 -2.64 -0.56; In 22: 1.82 -1.26 3.05; In 34: 3.60 0.98 -1.19; Ga 36: -3.33 -0.26 2.10; O 170: 0.22 2.25 -3.24; O 159: 3.36 -1.97 -0.73", "about_this_form": ["The film doesn't go back once this defect is undone, so its changes include a lasting rearrangement."], "O": "atom 113", "is": "the most changed O within 4 Å", "neighbours_(and_how_many_O_each_metal_has)": "Ga at 1.90 Å (4 O), Ga at 1.96 Å (4 O), In at 2.27 Å (5 O), In at 2.32 Å (5 O)", "from_the_defect_Å": 2.5, "in_the_perfect_film": "Ga at 1.84 Å (4 O), Ga at 1.85 Å (4 O), In at 2.12 Å (6 O)", "moved_from_there_Å": 0.35, "initial-state_shift_in_r²SCAN_eV": 0.88, "of_which_the_change_from_the_perfect_film_eV": 0.92, "absorption_in_the_perfect_film": {"cross-section_in_Mb_at_every_0.5_eV_from_528_eV": {"r²SCAN, whole hole": "0.00 0.00 0.00 0.00 0.00 0.01 0.03 0.08 0.16 0.30 0.48 0.67 0.78 0.73 0.73 0.79 0.87 0.93 0.86 0.79 0.81 0.88 0.87 0.75 0.70 0.70 0.59 0.46 0.42 0.42 0.41 0.41 0.43 0.42 0.39 0.36 0.34 0.35 0.36 0.36 0.37", "r²SCAN, half a hole": "0.00 0.00 0.00 0.00 0.00 0.02 0.05 0.11 0.19 0.33 0.49 0.60 0.60 0.61 0.68 0.76 0.86 0.95 0.96 0.91 0.90 0.99 1.03 0.99 0.99 0.94 0.74 0.60 0.57 0.56 0.53 0.53 0.53 0.50 0.45 0.43 0.42 0.42 0.42 0.41 0.43", "LAK, whole hole": "0.00 0.00 0.00 0.00 0.00 0.01 0.03 0.08 0.17 0.31 0.48 0.65 0.74 0.68 0.68 0.78 0.90 0.93 0.83 0.75 0.75 0.82 0.82 0.73 0.67 0.67 0.59 0.46 0.42 0.41 0.40 0.41 0.43 0.41 0.38 0.35 0.33 0.34 0.35 0.36 0.36"}, "peaks_in_eV_(and_Mb)": {"r²SCAN, whole hole": "534.0 (0.78), 536.4 (0.93), 538.7 (0.89)", "r²SCAN, half a hole": "536.8 (0.97), 538.9 (1.04)", "LAK, whole hole": "534.0 (0.74), 536.3 (0.94), 538.7 (0.83)"}, "edge_eV": {"r²SCAN, whole hole": 532.34, "r²SCAN, half a hole": 532.24, "LAK, whole hole": 532.32}, "mean_energy_eV": {"r²SCAN, whole hole": 539.0, "r²SCAN, half a hole": 539.38, "LAK, whole hole": 539.01}}, "absorption_with_the_defect": {"cross-section_in_Mb_at_every_0.5_eV_from_528_eV": {"r²SCAN, whole hole": "0.00 0.00 0.00 0.00 0.00 0.00 0.00 0.02 0.09 0.25 0.51 0.80 1.01 1.15 1.12 0.98 0.91 0.88 0.91 0.86 0.78 0.83 0.84 0.72 0.62 0.54 0.45 0.35 0.28 0.28 0.30 0.30 0.28 0.26 0.26 0.28 0.32 0.35 0.36 0.37 0.38", "r²SCAN, half a hole": "0.00 0.00 0.00 0.00 0.00 0.00 0.02 0.06 0.15 0.30 0.51 0.70 0.82 0.92 0.98 1.07 1.07 1.05 1.10 1.08 1.03 1.05 1.07 1.02 0.91 0.77 0.59 0.43 0.38 0.39 0.39 0.36 0.33 0.32 0.33 0.36 0.38 0.38 0.40 0.42 0.41", "LAK, whole hole": "0.00 0.00 0.00 0.00 0.00 0.00 0.00 0.03 0.10 0.27 0.53 0.80 0.98 1.12 1.09 0.97 0.93 0.87 0.84 0.78 0.72 0.79 0.80 0.68 0.58 0.52 0.45 0.35 0.29 0.28 0.29 0.29 0.28 0.26 0.27 0.29 0.32 0.35 0.36 0.37 0.37"}, "peaks_in_eV_(and_Mb)": {"r²SCAN, whole hole": "534.7 (1.17), 538.8 (0.86)", "r²SCAN, half a hole": "535.7 (1.09), 537.1 (1.10), 538.9 (1.07)", "LAK, whole hole": "534.7 (1.13), 538.8 (0.82)"}, "edge_eV": {"r²SCAN, whole hole": 532.5, "r²SCAN, half a hole": 532.36, "LAK, whole hole": 532.45}, "mean_energy_eV": {"r²SCAN, whole hole": 538.44, "r²SCAN, half a hole": 538.77, "LAK, whole hole": 538.44}}, "change_from_the_perfect_film_eV": {"edge": {"r²SCAN, whole hole": 0.16, "r²SCAN, half a hole": 0.13, "LAK, whole hole": 0.13}, "mean energy": {"r²SCAN, whole hole": -0.56, "r²SCAN, half a hole": -0.62, "LAK, whole hole": -0.57}}, "run_times": ["r²SCAN ground state, with core levels and field gradients, in VASP, 2 runs (179 to 180 atoms): 757 to 832 s each on 16 vCPUs (AMD EPYC, Intel Xeon).", "r²SCAN single point with a core hole, and its absorption at that density, in VASP, 2 runs (179 to 180 atoms): 1,998 to 2,268 s each on 16 vCPUs (AMD EPYC).", "r²SCAN single point with half a core hole, and its absorption at that density, in VASP, 2 runs (179 to 180 atoms): 2,495 to 2,665 s each on 16 vCPUs (AMD EPYC, Intel Xeon).", "LAK single point with a core hole, and its absorption at that density, in VASP, 2 runs (179 to 180 atoms): 2,305 to 2,685 s each on 16 vCPUs (AMD EPYC, Intel Xeon).", "LAK ground state, with core levels and field gradients, in VASP, 2 runs (179 to 180 atoms): 781 to 1,675 s each on 16 vCPUs (AMD EPYC)."]}